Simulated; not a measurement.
{"formula": "PbSnPoSe", "space_group": "R3m", "property": "electric field gradients and quadrupole couplings", "method": {"name": "r²SCAN+rVV10", "program": "dft", "known_error": "In our tests on 74 crystals, 83 quadrupole couplings of various elements lay typically 10% from the measured ones, and within 25% four times in five, though small ones can be far off."}, "notes": ["The gradients are for atoms at rest. Vzz is the tensor's principal value of largest size.", "Spin–orbit coupling is left out, which can move the gradients at and beside Pb, Sn and Po. In our tests it moved some heavy elements' by next to nothing, and Bi's in Bi₂Se₃ by over half.", "We haven't compared a gradient at Pb and Po with measurement, so the known error doesn't cover it.", "The remaining notes are on the crystal's structure and ground state.", "Rough estimates, from structures that learned potentials relaxed, put some other structures of this formula higher, and DFT didn't calculate them.", "Nearly all the compounds of Po from which the hull is built are copies of like elements' compounds, so a missing competing phase is likelier than usual.", "Without spin–orbit coupling, the gap in r²SCAN+rVV10 of a compound of Pb, Bi or Po can be far wider than the real one, as it is in PbTe and Bi₂Te₃.", "With spin–orbit coupling a gap in r²SCAN+rVV10 is usually too narrow, so it needn't be nearer the real one than the gap without."], "values": {"sites": {"Pb": {"Vzz_1e21_V_per_m2": -0.92, "asymmetry": 0.0, "Vzz_axis": "along c"}, "Sn": {"Vzz_1e21_V_per_m2": -0.65, "asymmetry": 0.0}, "Po": {"Vzz_1e21_V_per_m2": 11.6, "asymmetry": 0.0}, "Se": {"Vzz_1e21_V_per_m2": -4.41, "asymmetry": 0.0}}}, "structure": {"cell": {"a": 4.458, "c": 21.976}, "sites": [["Pb", "3a", 0, 0, 0], ["Sn", "3a", 0, 0, 0.4841], ["Po", "3a", 0, 0, 0.2336], ["Se", "3a", 0, 0, 0.7377]], "relaxed_in": "r²SCAN+rVV10", "starting_structure": "a guess, made by putting other elements into another crystal's structure, with its cell estimated from like compounds, by learned potentials and a fit to DFT's volumes"}, "ground_state": {"method": "r²SCAN+rVV10", "program": "dft", "energy_above_hull_meV_per_atom": 36, "magnetic_order": "none"}, "notes_on_the_results": {"notes": ["By Löwdin's projections, Pb's p orbital along the axis of Vzz holds 0.59 electrons, and the two across it 0.58 each on average. These counts move charge from anions to cations, so they compare only between sites with like neighbours, and to about 0.03 electron. In our tests an imbalance of under 0.2 electron followed the gradient poorly."]}, "run_times": {"this_property": ["r²SCAN+rVV10 single point with electric field gradients (4 atoms, 338 k-points): 21 s on 4 vCPUs (Intel Xeon).", "r²SCAN+rVV10 single point (4 atoms, 338 k-points): 24 s on 4 vCPUs (Intel Xeon).", "Together these used 3.0 vCPU-minutes."]}}